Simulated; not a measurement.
{"formula": "Na3NiF6", "space_group": "P2_1/c", "property": "electronic permittivity and Born charges", "method": {"name": "HSE06 perturbation theory, with the ions held, on the structure from r²SCAN+U (U = 2.4 eV on Ni)", "program": "dft", "known_error": "In our tests of HSE06 on 15 magnetic insulators, beside four in which it gave no value or didn't finish, the electronic permittivity was typically 6% from the measured one, and no crystal's mean error was much over 10%, except in two compounds of Eu, whose values were 20 and 51% too high."}, "notes": ["The remaining notes are on the crystal's structure and ground state.", "A real form can lie above another if it is made at high pressure or temperature. DFT can also misrank two forms, as r²SCAN puts rutile above anatase, and hcp Co above bcc.", "In our tests on five chlorides and bromides, the gap in r²SCAN with a U was up to 1.5 eV too narrow. We have tested no fluoride, whose gap may be several eV too narrow.", "r²SCAN+U can choose the wrong magnetic order, or give one to a crystal that really has none."], "caution": "The crystal's structure or ground state is in some doubt; see the notes after the results.", "structure": {"cell": {"a": 5.42, "b": 5.683, "c": 9.458, "beta": 124.35}, "sites": [["Na", "2a", 0, 0, 0], ["Na", "4e", 0.2242, 0.0637, 0.7458], ["Ni", "2d", 0.5, 0, 0.5], ["F", "4e", 0.1615, 0.1792, 0.4448], ["F", "4e", 0.2588, 0.7235, 0.4286], ["F", "4e", 0.3946, 0.0549, 0.2736]], "relaxed_in": "r²SCAN+U (U = 2.4 eV on Ni)", "starting_structure": "a calculated one from the Materials Project"}, "values": {"electronic_permittivity": null, "refractive_index": null, "principal_refractive_indices": null, "birefringence": null, "reflectance_below_the_gap": null, "electronic_polarisability_Å3_per_formula_unit": null, "electronic_permittivity_tensor": null, "born_charges_e": null}, "ground_state": {"method": "r²SCAN+U", "program": "dft", "energy_above_hull_meV_per_atom": 12, "magnetic_order": "antiferromagnetic", "kind_of_order_is_decided_in_this_method": false}, "notes_on_the_results": {"notes": ["No permittivity is given. In HSE06 the crystal doesn't keep its magnetic order.", "The remaining notes are on the crystal's structure and ground state.", "The crystal lies 12 meV per atom above another structure of this formula, one from the Materials Project in space group P2_1/c, which starts out like this one and relaxes to a lower minimum.", "The magnetic order is undecided, since the lowest states are too close to rank with confidence."]}, "run_times": {"this_property": ["HSE06 single point (20 atoms, 24 k-points, spin-polarised): 10 min on 16 vCPUs (AMD EPYC)."]}}